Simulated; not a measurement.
{"formula": "LaPdZn6", "space_group": "P4/mmm", "property": "plasma frequency and Fermi velocity", "method": {"name": "r²SCAN", "program": "The DFT code and BoltzTraP2 26.3.1", "known_error": "In our tests on 28 metals, its plasma frequencies missed the measured ones by 13% in the median and were mostly too high, most of all in the magnets Fe and FeSn, at 1.7 and 2.6 times the measured."}, "notes": ["BoltzTraP2 interpolated the bands from 354 irreducible k-points. The sums over the Fermi surface are at 300 K, without spin–orbit coupling. The plasma frequency is Drude's, unscreened. All electrons are taken to have one mean free path λ, which isn't calculated. Correlations that make electrons heavier are left out."], "structure": {"cell": {"a": 4.385, "c": 7.659}, "sites": [["La", "1a", 0, 0, 0], ["Pd", "1b", 0, 0, 0.5], ["Zn", "2h", 0.5, 0.5, 0.1584], ["Zn", "4i", 0, 0.5, 0.3271]], "relaxed_in": "r²SCAN", "starting_structure": "a calculated one from the Alexandria database"}, "values": {"plasma_frequency_eV": 4.67, "rms_fermi_velocity_1e5_m_per_s": 5.44, "resistivity_times_mean_free_path_1e-16_ohm_m2": 13.8, "lowest_plasma_frequency_eV": 4.15, "highest_plasma_frequency_eV": 4.92, "resistivity_times_mean_free_path_along_best_axis_1e-16_ohm_m2": 12.2, "resistivity_times_mean_free_path_along_worst_axis_1e-16_ohm_m2": 18.7}, "ground_state": {"method": "r²SCAN", "program": "dft", "energy_above_hull_meV_per_atom": 102, "magnetic_order": "none"}, "notes_on_the_results": {"notes": ["The plasma frequency is 4.92 eV in the ab plane and 4.15 along c, with a root mean square of 4.67. On their own k-mesh, these sums have 0.52 states per eV and atom at the Fermi level.", "The resistivity times λ is 12.2 × 10⁻¹⁶ Ω m² in the ab plane and 18.7 along c, with a harmonic mean of 13.8."]}, "run_times": {"this_property": ["r²SCAN single point with band energies, 2 runs (8 atoms, 294 k-points): 22 s (bands at 147 k-points) and 25 s (bands at 60 k-points) on 4 vCPUs (Intel Xeon).", "r²SCAN single point with band energies, 3 runs (8 atoms, 294 k-points): from 6 s to 14 s (both of those: bands at 320 k-points) on 16 vCPUs, summing to 26 s.", "BoltzTraP2, band interpolation and Boltzmann transport, 3 runs (8 atoms, 7 bands): from 9 s (147 irreducible k-points) to 13 s (354 irreducible k-points) on 4 vCPUs (Intel Xeon), summing to 32 s.", "Together these used 12 vCPU-minutes."]}}